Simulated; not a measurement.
{"title": "InCl(g) → InCl*, on GaAs(111)B-2×2", "sort": "adsorption of a growth species", "process": "epitaxy on GaAs from the vapour, or its doping, pretreatment or contamination", "equation": "InCl(g) → InCl*", "surface": "GaAs(111)B-2×2: one As trimer and one rest atom in each 2×2 unit. It is clean. In the equation, * marks a group on the surface.", "molecules": ["indium monochloride"], "series": [{"series": "adsorption of a growth species, as the reaction changes (crystal: GaAs; face: (111)B-2×2; cover: none)", "what_changes": "the reaction", "here": "InCl(g) → InCl*"}, {"series": "adsorption of a growth species, as the face changes (reaction: InCl(g) → InCl*; crystal: GaAs; cover: none)", "what_changes": "the face", "here": "(111)B-2×2"}, {"series": "adsorption of a growth species, as the crystal changes (reaction: InCl(g) → InCl*; face: (111)B-2×2; cover: none)", "what_changes": "the crystal", "here": "GaAs"}], "method": {"slab": "The slab has 6 atomic layers, and was built at the bulk's r²SCAN+rVV10 lattice constants. Its lowest two layers are held, as is the underside's ending of H on three dangling bonds in four and AsH₃ on the fourth. The top's reconstruction and cover were chosen, and weren't tested against others. For this record DFT relaxed all but the 45 held atoms of the slab's 102 (Ga₃₆As₄₈H₁₈), in a periodic cell of 13.83 by 13.83 Å at 60° (1.66 nm²) that is 30 Å high.", "dft": "Plane-wave PAW DFT in our DFT code, with a cutoff of 510 eV (around which the plane waves fade out), a 2×2 mesh of k-points shifted from Γ by 0.5 and 0.5 of a step, Gaussian smearing of 0.02 eV and a dipole correction. Each gas is one molecule in a box, at the same cutoff. Structures were converged on r²SCAN+rVV10's own forces, to 0.03 eV/Å unless a doubt says otherwise, by our optimiser, in which a learned potential only chooses the next point. Each energy is then a single point with a search for lower electronic states, magnetic ones included. The values in HSE06-D3(BJ), rev-vdW-DF2, RPBE and ωB97M-V are such single points on r²SCAN+rVV10's structures, and not those methods' own minima or saddles. RPBE has no dispersion term, so can put a state that dispersion binds, as it does a large adsorbed molecule, far too high.", "search": "Where a state's sites or forms were searched, that was done with the potential PET-MAD (PET-MAD-S 1.6, learned from r²SCAN without spin), with D3(BJ) added. DFT relaxed the lowest few, and its lowest is given, passing over any that were seen to have split or swapped atoms. A lower form may exist."}, "known_errors": ["This sort of step hasn't been checked against measurements. Where 17 of our saddles' energies from the gas were set against experiments, mostly for small molecules on silicon and metals, r²SCAN+rVV10 was off by 0.38 eV on average (70% of their mean size), and too low in 16. On the same structures the error was 0.30 eV (55%) in rev-vdW-DF2, 0.28 eV (51%) in RPBE.", "On our structures, mostly of non-metals, VASP's single points repeated 133 of r²SCAN+rVV10's barriers to 0.008 eV on average (1% of their mean size), and 159 reaction energies to 0.012 eV (1%). A finer k-mesh moved such values by under 0.01 eV on average (under 1%), and by 0.17 eV at most.", "Energies are electronic ones, extrapolated to no smearing, with no zero-point, thermal or entropy terms and no spin–orbit coupling. They hold for this slab and coverage, and the slab's size wasn't varied for this case."], "doubts": ["Some of these results are doubtful; see the notes after them."], "values": [{"quantity": "adsorption energy", "definition": "The energy with the molecule in the lowest place that was found, less that of the surface and the molecule apart, so it's negative where it binds. No path from the gas was calculated.", "eV": {"r²SCAN+rVV10": -0.98, "HSE06-D3(BJ)": -1.18, "rev-vdW-DF2": -0.59, "RPBE": -0.01, "ωB97M-V": -0.87}, "agreement": "The slab's 4 methods with dispersion agree on the sign, and span 0.59 eV, or 60% of r²SCAN+rVV10's value."}], "states": {"about": "All of these are r²SCAN+rVV10's, unless a key names another method. An atom's number is its place in the cell, and a bonded neighbour is any atom within about 1.3 times the sum of the covalent radii, which at a saddle can be a mere contact. Bader's charges are left out where their basins were doubtful, and on a slab with covalent bonds between like atoms, where their signs can mislead. Löwdin's are on another scale, and are too positive by the electrons that their orbitals miss, as their mean shows. A slab's gap and edges are those of the whole thin slab at its k-points, surface states and underside included, so they aren't the material's own. Those points omit Γ, so they can overstate even the slab's gap, and serve only to compare states. Where a molecule has no bound empty level, its LUMO is a state of its box. The dipole is the whole cell's, and is positive where its positive end is on top.", "each": [{"state": "the surface", "formula": "Ga₃₆As₄₈H₁₈", "forms_relaxed_by_dft": 1, "loewdin_charges_e": {"mean of all atoms": 0.03}, "gap_eV": {"r²SCAN+rVV10": 1.77, "HSE06-D3(BJ)": 2.16}, "band_edges_from_the_vacuum_eV": {"r²SCAN+rVV10": {"highest_filled": -5.31, "lowest_empty": -3.54}, "HSE06-D3(BJ)": {"highest_filled": -5.48, "lowest_empty": -3.33}}, "dipole_e_Å": -1.54}, {"state": "InCl in the gas", "formula": "InCl", "bonded_neighbours_Å": {"In1": "Cl2 2.41", "Cl2": "In1 2.41"}, "loewdin_charges_e": {"In1": 0.46, "Cl2": -0.4, "mean of all atoms": 0.03}, "homo_lumo_gap_eV": {"r²SCAN+rVV10": 4.3, "HSE06-D3(BJ)": 4.72}}, {"state": "InCl on the surface", "formula": "Ga₃₆InAs₄₈H₁₈Cl", "forms_relaxed_by_dft": 8, "bonded_neighbours_Å": {"In103": "Cl104 2.37, As99 2.70, As98 2.70, As10 2.84", "Cl104": "In103 2.37"}, "loewdin_charges_e": {"In103": 0.48, "Cl104": -0.36, "mean of all atoms": 0.03}, "gap_eV": {"r²SCAN+rVV10": 1.48, "HSE06-D3(BJ)": 1.91}, "band_edges_from_the_vacuum_eV": {"r²SCAN+rVV10": {"highest_filled": -5.58, "lowest_empty": -4.09}, "HSE06-D3(BJ)": {"highest_filled": -5.8, "lowest_empty": -3.89}}, "dipole_e_Å": -1.98, "positions_Å": "As10 11.45 7.87 16.61; As98 11.23 3.67 18.51; As99 7.93 5.57 18.50; In103 10.52 6.27 18.77; Cl104 11.25 7.54 20.63"}]}, "notes_on_the_results": {"doubts": ["With the molecule on it, the slab's own As98–As99 parted, so the adsorption energy includes that opening."]}, "run_times": ["relaxations with the learned potential PET-MAD and D3(BJ) (104 atoms): 100 s on 8 vCPUs (Intel Xeon).", "r²SCAN+rVV10 relaxation in our DFT code, with the learned potential PET-MAD choosing the steps, 9 runs (102 to 104 atoms): 208 to 435 s each on 16 vCPUs (AMD EPYC, Intel Xeon).", "r²SCAN+rVV10 single point in our DFT code, with a search for lower electronic states, 9 runs (102 to 104 atoms): 250 to 770 s each on 16 vCPUs (AMD EPYC, AMD EPYC 9755, Intel Xeon, Intel Xeon 6975P-C).", "rev-vdW-DF2 single point in our DFT code, with a search for lower electronic states, 2 runs (102 to 104 atoms): 166 to 293 s each on 16 vCPUs (AMD EPYC, AMD EPYC 9755).", "RPBE single point in our DFT code, with a search for lower electronic states, 2 runs (102 to 104 atoms): 236 to 359 s each on 16 vCPUs (AMD EPYC, Intel Xeon Platinum 8488C).", "HSE06-D3(BJ) single point in our DFT code, with a search for lower electronic states, 2 runs (102 to 104 atoms): 793 to 837 s each on 32 vCPUs (AMD EPYC, Intel Xeon).", "ωB97M-V single point in our DFT code, with a search for lower electronic states, 2 runs (102 to 104 atoms): 3,471 to 7,664 s each on 32 vCPUs (AMD EPYC, Intel Xeon).", "r²SCAN+rVV10 relaxation of a molecule in our DFT code, with the learned potential PET-MAD choosing the steps (2 atoms): 14 s on 8 vCPUs (AMD EPYC).", "r²SCAN+rVV10 single point of a molecule in our DFT code, with a search for lower electronic states (2 atoms): 13 s on 8 vCPUs (AMD EPYC).", "rev-vdW-DF2 single point of a molecule in our DFT code, with a search for lower electronic states (2 atoms): 12 s on 8 vCPUs (AMD EPYC).", "RPBE single point of a molecule in our DFT code, with a search for lower electronic states (2 atoms): 6 s on 8 vCPUs (AMD EPYC).", "HSE06-D3(BJ) single point of a molecule in our DFT code, with a search for lower electronic states (2 atoms): 11 s on 8 vCPUs (AMD EPYC).", "ωB97M-V single point of a molecule in our DFT code, with a search for lower electronic states (2 atoms): 19 s on 8 vCPUs (AMD EPYC)."]}